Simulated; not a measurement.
{"formula": "Gd2V2O7", "space_group": "Fd-3m", "property": "refractive index and optical absorption", "method": {"name": "r²SCAN+U by independent particles, moved to HSE06's gap, without excitons, local fields, phonons or spin–orbit coupling", "program": "dft", "known_error": "We have no test on magnets, and in our tests on 54 other crystals with direct gaps over 1.2 eV, it missed the refractive index measured below the gap by 3% on average."}, "notes": ["HSE06 can hold up moments and open a false gap in a compound that is really a metal, as many with one d electron or a mixed valence are.", "The onsets share the error of HSE06's gap. In our tests on 44 magnetic insulators of 3d metals, HSE06 missed the measured gap, mostly an edge of absorption, by 0.7 eV on average, and was usually too wide.", "The remaining notes are on the crystal's structure and ground state.", "In our tests on oxides, the gap in r²SCAN with a U missed measured ones by 0.5 eV on average, and was about as often too wide as too narrow.", "r²SCAN+U can choose the wrong magnetic order, or give one to a crystal that really has none."], "caution": "Some of these results are doubtful; see the notes after them.", "structure": {"origin_choice": 2, "cell": {"a": 10.087}, "sites": [["Gd", "16c", 0, 0, 0], ["V", "16d", 0.5, 0.5, 0.5], ["O", "8a", 0.125, 0.125, 0.125], ["O", "48f", 0.4221, 0.125, 0.125]], "relaxed_in": "r²SCAN+U (U = 1 eV on V)", "starting_structure": "a calculated one from the Alexandria database"}, "values": {"refractive_index_at_long_wavelengths": 2.33, "electronic_permittivity": 5.43, "refractive_index_at_589_nm": 2.48, "abbe_number": null, "onset_of_direct_absorption_at_1_per_μm_eV": 2.64, "onset_above_band_gap_eV": 0.68, "onset_of_direct_absorption_at_10_per_μm_eV": 2.71, "direct_absorption_at_589_nm_per_μm": 0, "efficiency_of_an_ideal_solar_cell_0.5_μm_thick_by_direct_absorption_percent": 8.5}, "ground_state": {"method": "r²SCAN+U", "program": "dft", "energy_above_hull_meV_per_atom": 61, "magnetic_order": "ferrimagnetic", "kind_of_order_is_decided_in_this_method": false}, "notes_on_the_results": {"notes": ["Every transition is moved up by 1.63 eV, which makes the least direct gap 2.18 eV, as in HSE06. The band gap in HSE06 is 1.95 eV, and without phonons nothing is absorbed between the two.", "The transition across r²SCAN+U's least direct gap, at Γ, is forbidden or nearly so: its Kane energy 2|p|²/m is under 0.01 eV. The first transition at that point whose mean Kane energy is 1 eV or more lies 1.18 eV higher.", "Direct absorption that is under 1 per μm, but can still matter in a thick piece, begins at the least direct gap of 2.18 eV.", "The polarisations' onsets lie close together: their spread, from where one reaches 1 per μm to where all do, is 0.02 eV.", "Up to 9 eV, the mean ε₂, smoothed, has peaks of 2.1 at 2.9 eV, 5.7 at 5.4 eV and 5.6 at 8.1 eV.", "The mean index rises by 0.2240 from 656 to 486 nm, for an Abbe number of 6.6, which doesn't count, since the crystal absorbs at or near those wavelengths.", "Sunlight (AM1.5G) offers 15.6 mA/cm² above the band gap of 1.95 eV, of which a film 500 nm thick on a mirror, with no reflection at its front, absorbs 5.7 by direct transitions. With only the radiative loss of a perfect absorber with that gap, a film's efficiency would be 8.5%. That is as uncertain as the absorption near the edge.", "The shift exceeds the gap that it corrects, so the strength of the absorption near the edge is uncertain. Where that absorption is strong, the index is uncertain too, even at long wavelengths. In a magnet one shift for all transitions is crude, and those within an ion's own shell, which colour many such crystals, are missing. Its magnetic order, with its orbitals, has less symmetry than the given structure, and so adds to any difference between polarisations. Domains, or warmth, would average that part out. r²SCAN+U misplaces the f levels of Gd, so the transitions from or to them are unreliable.", "The order of its spins splits polarisations that the given structure makes alike, so the spread of the onsets is unsure, and the birefringence may owe something to that order.", "The remaining notes are on the crystal's structure and ground state.", "Learned potentials relaxed some other structures of this formula and put them higher, and DFT didn't calculate them, so one may still be lower.", "The magnetic order is undecided, since the lowest states are too close to rank with confidence."]}, "run_times": {"this_property": ["HSE06 single point with band energies (22 atoms, 3×3×3 k-mesh, bands at 7 k-points, spin-polarised): 74 s on 16 vCPUs (AMD EPYC).", "r²SCAN+U single point with independent-particle optics, 2 runs (22 atoms, 6×6×6 k-mesh, spin-polarised): 94 s (1 k-point for the optics, 96 empty bands) and 17 min (127 empty bands) on 16 vCPUs (AMD EPYC).", "Together these used 5.3 vCPU-hours."]}}